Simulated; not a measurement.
{"formula": "AlI3Cl4", "space_group": "Pmn2_1", "property": "orbital make-up of the electronic states", "method": {"name": "r²SCAN+rVV10, with Löwdin's projections of the states", "program": "our DFT code", "known_error": "In our tests on 61 crystals, our DFT code and VASP agreed within 0.05 eV on a centre and 1 point on a share nine times in ten, but another choice of orbitals often changes a share by 10 to 60% of itself, and typically moves a centre by 0.1 eV, or by 0.3 for an early metal's d and 0.7 for a metal's p."}, "notes": ["Our DFT code projects the states on free atoms' orbitals, made orthogonal by Löwdin's method, and our own script averages over energy, so counts and shares are approximate.", "A shell's centre is the mean energy of the middle 80% of its filled states, over all its element's atoms, and its marks are the means around their 10% and 90% points. Its count includes its share of the bonds, so a formally empty shell has one too.", "Energies are from the valence-band top, and states are counted down to −17 eV. A shell may have gaps between its marks, so its centre is a mean and needn't be a level. Weight in a distant band can pull a mark far out, and the centre too.", "The shares of the highest filled and the lowest empty state are means over any states that are degenerate with them. Those within 0.3 eV can differ, since a flatter band nearby can outweigh that state.", "The rest of the states lies in shells that aren't named, such as most elements' outer s, or in no orbital, as between the atoms.", "These states are calculated without spin–orbit coupling, which would split I 5p."], "caution": "The crystal's structure or ground state is in some doubt; see the notes after the results.", "values": {"filled_shells": {"Al 3p": {"electrons_per_atom": 1.5, "centre_eV": null, "lower_mark_eV": null, "upper_mark_eV": -2.1}, "I 5p": {"electrons_per_atom": 4.8, "centre_eV": -2.07, "lower_mark_eV": -4.9, "upper_mark_eV": -0.4}, "Cl 3p": {"electrons_per_atom": 5.5, "centre_eV": -2.15, "lower_mark_eV": -4.3, "upper_mark_eV": -0.8}}, "shares_within_0.3_eV_of_the_valence_band_top_percent": {"I 5p": 86, "Cl 3p": 13, "the rest": 1}, "shares_within_0.3_eV_of_the_conduction_band_bottom_percent": {"I 5p": 83, "Cl 3p": 10, "Al 3p": 1, "the rest": 7}, "shares_of_the_highest_filled_state_percent": {"I 5p": 90, "Cl 3p": 10}, "shares_of_the_lowest_empty_state_percent": {"I 5p": 81, "Cl 3p": 9, "Al 3p": 1, "the rest": 8}}, "structure": {"cell": {"a": 8.654, "b": 8.245, "c": 7.84}, "sites": [["Al", "2a", 0, 0.0932, 0], ["I", "2a", 0, 0.4869, 0.5569], ["I", "4b", 0.2449, 0.3047, 0.446], ["Cl", "2a", 0, 0.9753, 0.2377], ["Cl", "2a", 0, 0.8879, 0.8072], ["Cl", "4b", 0.2026, 0.2279, 0.9462]], "relaxed_in": "r²SCAN+rVV10", "starting_structure": "a calculated one from the Alexandria database"}, "ground_state": {"method": "r²SCAN+rVV10", "program": "our DFT code", "energy_above_hull_meV_per_atom": 59, "magnetic_order": "none"}, "notes_on_the_results": {"notes": ["Part of Al 3p lies far down, among the s bands, which pull its lower mark down to −14.8 eV, and can pull its centre too, which comes out at −7.91 eV, so neither is given as a value.", "The remaining notes are on the crystal's structure and ground state.", "The crystal's relaxation moved far from the starting structure.", "In our tests on crystals of molecules, so narrow a gap in r²SCAN+rVV10 was typically 25 to 40% narrower than HSE06's, which may itself be too narrow."]}, "run_times": {"this_property": ["Our DFT code, r²SCAN+rVV10 single point with density of states (16 atoms, 36 k-points, 7×7×7 k-mesh for the density of states): 90 s on 16 vCPUs (Intel Xeon)."]}}